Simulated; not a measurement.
{"material": "amorphous SiO₂/largely crystalline HfO₂ with an oxide layer of 75% Tc and 25% Ba", "family": "dipole layers between amorphous silica and largely crystalline hafnia", "design": {"dopant": "Tc", "codopant": "Ba", "share": 25}, "added_cations_1e14_per_cm2": {"Ba": 1.81, "Tc": 5.44}, "method": "Learned potentials made this structure. NEP89 quenched the two films, and PET-MAD relaxed them, and then, with every mass set to 25 u, melted the middle of the stack at 5000 K, held it at 3200 K for 4.5 ps, cooled it to 1400 K in 9 ps and then to 100 K, and relaxed it. r²SCAN at 500 eV (PAW, Γ point, dipole correction) then relaxed it for up to 12 steps, towards 0.12 eV/Å. Atoms tagged 0 stayed where the potentials put them, and those tagged 2 moved as one body. The undoped stacks' and crystalline oxides' values were calculated beforehand in the DFT code, with the same PAW files. A threshold shift is the vacuum step of a blank, which is the same stack with a layer of HfO₂, less this stack's. In trials with Tc alone, no chain of bonds joined the silica to the hafnia in 8 of 11 cells. The shift of such a cell is that of two separate faces with the oxide between them, and not of a bonded gate stack.", "check_against_measurements": "This method missed its check: for six elements, differences between mean shifts were 0.32 V off, where 0.25 was allowed and predicting no change gives 0.44. That supports a large change's direction, and not its size. The other quantities are unchecked. No measured shift was compared for Ba. No measured shift was compared for Tc.", "limits": "There is no silicon channel, gate metal or fixed charge, and the layer was put at the interface by hand. The potentials have no explicit long-range electrostatics. PET-MAD's energies favour large dipoles more than r²SCAN's do, so it probably exaggerates differences between layers. The slab's free faces can set its gap. The melt's height is fixed by an assumed volume for each oxide, which the added thickness mostly repeats.", "note": "This is one small glass. Its step scatters from glass to glass by 0.6 to 1.2 V, depending on the layer, so only the mean of many is a prediction. A state's shares are as the DFT code divides it among the atoms, and another division would give other shares.", "zero_of_the_shifts": "The blank only adds HfO₂ to HfO₂, which should shift nothing, yet its vacuum step lies 0.26 ± 0.05 V from that of the stack with no layer, for an unknown cause. So the zero of these shifts is unsure by about that much, and those from the blank were mostly more negative than the measured ones.", "r2SCAN": {"vacuum_step_hafnia_less_silica_eV": -0.593, "slab_gap_eV": 1.062, "highest_filled_state_shares": {"O": 0.95, "Si": 0.0, "Hf": 0.05, "Tc": 0.0, "Ba": 0.0}, "lowest_empty_state_shares": {"O": 0.5, "Si": 0.01, "Hf": 0.01, "Tc": 0.48, "Ba": 0.0}, "threshold_shift_V": -1.029, "largest_force_left_eV_per_angstrom": 0.761, "dopants": {"Ba": {"effective_coordination_number": 6.28, "oxygen_bond_angstrom": 2.822, "share_of_its_oxygens_on_Si": 0.44, "share_of_its_oxygens_on_Hf": 0.31}, "Tc": {"effective_coordination_number": 3.86, "oxygen_bond_angstrom": 1.711, "share_of_its_oxygens_on_Si": 0.12, "share_of_its_oxygens_on_Hf": 0.25}}, "Si_O_Si_bridges": 46, "oxygens_on_one_Si": 5, "O_O_bonds": 0}, "structure_from_the_learned_potentials": {"cell_angstrom": [10.5, 10.5, 32.0], "elements": "O Si O Si O O O Si Si Si Si O O O O O O O Si O O O O O O O O Si Si O O O Si Si Si Si O O O O O Si O Si Si O O Si O O O Si Si Si O O Si O O O O O O O O O O Si Si O O Si O O O O Hf O Hf O Hf O O O O O O O Hf O O O O Hf O Hf Hf Hf Hf Hf O O O O O O O O Hf Hf O O O O O O O O Hf Hf O O Hf O Hf O O Hf O Hf O Hf O O Hf O Hf O Hf Hf O Hf O O O Tc O O O Ba O O O O O O O Tc Ba O O O Tc O O Tc O Tc O O O O O Tc O", "tags": "1110001101110111100011001101110100101100111100011110000000010000010000011221121111111212211212212211222212111121112221121222222221121121221211221111111111111111111111111111111", "positions_angstrom": [[8.005, 5.109, 12.192], [5.826, 10.264, 16.032], [3.655, 2.151, 10.609], [8.991, 2.382, 6.534], [5.299, 9.043, 7.433], [9.316, 6.219, 5.448], [5.532, 1.145, 12.045], [2.653, 9.483, 11.875], [4.609, 7.704, 8.016], [1.703, 5.376, 11.14], [5.231, 2.432, 10.992], [2.18, 0.022, 10.694], [9.418, 9.768, 7.796], [3.346, 10.398, 13.047], [7.019, 5.373, 9.832], [3.078, 5.811, 11.863], [4.129, 5.461, 9.686], [3.86, 3.095, 8.321], [1.38, 1.75, 6.893], [6.755, 5.609, 5.441], [5.612, 10.466, 14.433], [9.589, 7.214, 12.047], [10.026, 8.776, 5.447], [5.055, 3.831, 6.182], [5.625, 3.841, 11.699], [8.321, 0.959, 10.383], [8.08, 2.36, 7.888], [4.186, 6.753, 10.901], [9.472, 5.6, 11.679], [1.245, 6.851, 10.528], [10.437, 7.407, 7.646], [9.635, 2.178, 17.54], [5.292, 5.45, 6.114], [2.692, 6.386, 6.465], [2.809, 1.076, 9.632], [8.342, 5.941, 9.074], [4.764, 7.787, 9.615], [9.538, 5.506, 10.039], [0.071, 2.704, 6.806], [8.96, 0.892, 5.83], [1.904, 4.274, 9.946], [4.642, 0.777, 13.383], [0.406, 4.922, 12.086], [0.348, 7.959, 11.288], [9.948, 10.167, 6.297], [8.339, 5.241, 7.633], [8.464, 3.611, 5.615], [7.495, 1.587, 9.206], [1.198, 8.862, 12.309], [3.671, 8.268, 11.622], [6.213, 2.471, 9.728], [4.161, 2.634, 6.799], [5.199, 0.071, 7.948], [8.218, 5.172, 6.014], [0.951, 0.298, 6.295], [2.693, 2.35, 6.128], [10.4, 7.28, 6.015], [2.547, 5.174, 7.558], [3.906, 0.121, 8.926], [10.163, 8.826, 10.087], [8.208, 7.57, 8.915], [5.4, 6.366, 7.481], [3.919, 6.022, 5.431], [6.625, 0.3, 8.656], [1.715, 1.569, 8.456], [4.676, 0.129, 17.051], [4.995, 1.237, 6.822], [9.597, 8.398, 8.645], [3.162, 4.442, 8.886], [3.12, 7.67, 7.359], [1.366, 6.71, 5.613], [6.545, 5.159, 11.375], [7.605, 7.614, 21.384], [1.81, 9.728, 26.565], [1.811, 6.23, 26.569], [4.851, 6.504, 16.191], [3.846, 4.459, 22.436], [1.808, 2.728, 26.565], [5.757, 0.969, 18.666], [8.122, 9.842, 22.542], [4.203, 1.024, 22.463], [0.028, 6.461, 22.909], [8.078, 2.096, 21.766], [5.374, 6.202, 22.796], [5.378, 9.729, 22.871], [4.215, 4.481, 24.556], [5.115, 8.057, 20.899], [9.464, 4.486, 24.554], [2.96, 7.979, 26.141], [2.409, 7.878, 20.922], [0.191, 9.629, 22.836], [9.468, 7.978, 24.556], [5.027, 4.502, 20.817], [2.957, 0.979, 26.138], [6.735, 0.981, 24.752], [1.183, 6.198, 21.283], [0.374, 9.728, 25.036], [5.625, 6.23, 25.04], [3.816, 8.015, 22.428], [9.263, 8.053, 22.488], [9.461, 0.985, 24.553], [1.49, 4.481, 24.751], [9.501, 9.732, 26.504], [9.499, 2.733, 26.505], [6.945, 2.477, 19.064], [9.502, 6.23, 26.511], [1.355, 2.674, 19.075], [10.38, 8.02, 20.842], [1.285, 9.574, 20.986], [6.618, 3.063, 20.957], [6.739, 4.482, 24.75], [2.8, 6.246, 22.752], [0.149, 2.595, 22.968], [2.378, 4.555, 21.03], [4.211, 0.98, 24.555], [7.062, 6.23, 26.568], [4.252, 9.731, 26.513], [2.877, 9.956, 22.257], [6.154, 6.231, 20.909], [8.206, 0.981, 26.137], [0.987, 6.272, 19.116], [4.252, 6.228, 26.509], [8.211, 7.979, 26.14], [1.494, 7.98, 24.749], [2.957, 4.478, 26.139], [7.058, 2.732, 26.566], [6.742, 7.979, 24.751], [5.621, 2.731, 25.039], [7.06, 9.729, 26.566], [9.46, 0.956, 22.461], [0.403, 0.993, 20.964], [5.622, 9.729, 25.04], [6.446, 8.757, 16.291], [8.729, 10.038, 20.055], [0.372, 2.731, 25.036], [2.871, 2.497, 22.243], [8.209, 4.481, 26.139], [1.486, 0.98, 24.749], [1.049, 3.004, 21.249], [0.374, 6.231, 25.04], [7.544, 4.83, 20.62], [6.613, 9.475, 21.168], [4.217, 7.986, 24.558], [4.248, 2.73, 26.508], [9.034, 10.046, 17.271], [9.415, 9.202, 18.705], [3.204, 5.083, 17.904], [6.007, 6.714, 18.677], [6.958, 0.849, 16.62], [9.186, 4.786, 18.637], [8.076, 3.138, 15.625], [2.614, 0.197, 19.542], [3.052, 4.542, 15.097], [1.168, 6.234, 16.37], [9.54, 0.978, 15.044], [5.646, 6.481, 11.701], [5.404, 2.785, 22.841], [6.199, 7.066, 16.991], [7.071, 9.342, 10.946], [7.467, 6.093, 16.462], [4.042, 2.287, 18.576], [6.447, 9.74, 19.168], [4.525, 3.764, 14.946], [5.418, 1.016, 20.78], [8.835, 7.606, 18.463], [2.489, 1.532, 18.44], [2.029, 1.148, 16.879], [8.634, 1.685, 16.259], [5.638, 4.764, 14.19], [10.41, 4.543, 20.817], [5.15, 3.361, 16.462], [0.639, 9.349, 18.802], [4.204, 2.188, 14.03], [2.132, 6.384, 17.763], [3.002, 7.841, 17.773]]}, "structure_after_r2SCAN": {"cell_angstrom": [10.5, 10.5, 32.0], "elements": "O Si O Si O O O Si Si Si Si O O O O O O O Si O O O O O O O O Si Si O O O Si Si Si Si O O O O O Si O Si Si O O Si O O O Si Si Si O O Si O O O O O O O O O O Si Si O O Si O O O O Hf O Hf O Hf O O O O O O O Hf O O O O Hf O Hf Hf Hf Hf Hf O O O O O O O O Hf Hf O O O O O O O O Hf Hf O O Hf O Hf O O Hf O Hf O Hf O O Hf O Hf O Hf Hf O Hf O O O Tc O O O Ba O O O O O O O Tc Ba O O O Tc O O Tc O Tc O O O O O Tc O", "tags": "1110001101110111100011001101110100101100111100011110000000010000010000011221121111111212211212212211222212111121112221121222222221121121221211221111111111111111111111111111111", "positions_angstrom": [[7.995, 5.102, 12.185], [5.302, 10.917, 16.285], [3.643, 2.16, 10.584], [8.991, 2.382, 6.534], [5.299, 9.043, 7.433], [9.316, 6.219, 5.448], [5.447, 1.235, 12.124], [2.618, 9.487, 11.866], [4.609, 7.704, 8.016], [1.689, 5.375, 11.13], [5.21, 2.468, 11.004], [2.159, 0.009, 10.667], [9.418, 9.768, 7.796], [3.263, 10.439, 13.025], [7.013, 5.385, 9.826], [3.067, 5.805, 11.855], [4.128, 5.459, 9.691], [3.86, 3.095, 8.321], [1.38, 1.75, 6.893], [6.755, 5.609, 5.441], [5.16, 11.085, 14.686], [9.58, 7.197, 12.031], [10.026, 8.776, 5.447], [5.055, 3.831, 6.182], [5.613, 3.88, 11.708], [8.327, 0.955, 10.376], [8.08, 2.36, 7.888], [4.175, 6.759, 10.902], [9.465, 5.585, 11.676], [1.235, 6.85, 10.523], [10.437, 7.407, 7.646], [9.056, 2.985, 17.3], [5.292, 5.45, 6.114], [2.692, 6.386, 6.465], [2.8, 1.072, 9.625], [8.342, 5.941, 9.074], [4.751, 7.788, 9.615], [9.534, 5.492, 10.035], [0.071, 2.704, 6.806], [8.96, 0.892, 5.83], [1.901, 4.275, 9.939], [4.364, 1.05, 13.358], [0.401, 4.915, 12.078], [0.331, 7.954, 11.283], [9.948, 10.167, 6.297], [8.339, 5.241, 7.633], [8.464, 3.611, 5.615], [7.496, 1.586, 9.207], [1.167, 8.862, 12.305], [3.64, 8.272, 11.621], [6.216, 2.459, 9.758], [4.161, 2.634, 6.799], [5.199, 0.071, 7.948], [8.218, 5.172, 6.014], [0.951, 0.298, 6.295], [2.693, 2.35, 6.128], [10.4, 7.28, 6.015], [2.547, 5.174, 7.558], [3.906, 0.121, 8.926], [10.163, 8.825, 10.083], [8.208, 7.57, 8.915], [5.4, 6.366, 7.481], [3.919, 6.022, 5.431], [6.625, 0.3, 8.656], [1.715, 1.569, 8.456], [4.152, 0.819, 17.289], [4.995, 1.237, 6.822], [9.597, 8.398, 8.645], [3.162, 4.442, 8.886], [3.12, 7.67, 7.359], [1.366, 6.71, 5.613], [6.542, 5.182, 11.364], [7.075, 8.443, 21.589], [1.252, 10.594, 26.73], [1.253, 7.096, 26.734], [4.389, 7.012, 16.399], [3.299, 5.304, 22.608], [1.25, 3.594, 26.731], [5.183, 1.783, 18.875], [7.624, 10.7, 22.58], [3.637, 1.886, 22.64], [-0.483, 7.318, 23.048], [7.506, 2.89, 21.897], [4.848, 7.042, 22.998], [4.824, 10.584, 23.022], [3.657, 5.346, 24.721], [4.579, 8.843, 21.053], [8.907, 5.352, 24.72], [2.403, 8.845, 26.306], [1.876, 8.755, 21.072], [-0.344, 10.498, 22.988], [8.91, 8.844, 24.721], [4.48, 5.356, 20.996], [2.399, 1.844, 26.303], [6.178, 1.847, 24.917], [0.666, 7.056, 21.41], [-0.183, 10.594, 25.201], [5.068, 7.096, 25.205], [3.268, 8.874, 22.581], [8.76, 8.898, 22.641], [8.904, 1.851, 24.718], [0.932, 5.346, 24.916], [8.943, 10.598, 26.669], [8.941, 3.598, 26.67], [6.365, 3.308, 19.203], [8.945, 7.096, 26.676], [0.729, 3.529, 19.187], [9.845, 8.877, 20.976], [0.74, 10.437, 21.123], [6.053, 3.886, 21.121], [6.182, 5.347, 24.915], [2.272, 7.108, 22.882], [-0.402, 3.475, 23.11], [1.848, 5.398, 21.19], [3.653, 1.846, 24.72], [6.504, 7.096, 26.734], [3.694, 10.597, 26.678], [2.333, 10.825, 22.389], [5.65, 7.043, 21.141], [7.649, 1.846, 26.302], [0.584, 7.056, 19.188], [3.694, 7.093, 26.674], [7.653, 8.845, 26.305], [0.937, 8.845, 24.915], [2.4, 5.344, 26.305], [6.501, 3.598, 26.732], [6.184, 8.844, 24.916], [5.064, 3.597, 25.204], [6.503, 10.594, 26.731], [8.935, 1.826, 22.63], [-0.16, 1.849, 21.103], [5.065, 10.595, 25.206], [5.871, 9.368, 16.511], [8.318, 10.885, 19.933], [-0.186, 3.596, 25.202], [2.311, 3.348, 22.417], [7.651, 5.346, 26.304], [0.928, 1.845, 24.914], [0.508, 3.858, 21.399], [-0.184, 7.097, 25.205], [7.01, 5.622, 20.814], [6.056, 10.278, 21.355], [3.659, 8.851, 24.724], [3.691, 3.595, 26.673], [8.715, 10.715, 17.208], [9.026, 9.948, 18.702], [2.395, 5.586, 17.62], [5.547, 7.442, 18.84], [6.497, 1.456, 16.806], [8.618, 5.473, 18.772], [7.296, 3.652, 15.395], [2.061, 1.118, 19.656], [2.28, 4.685, 14.869], [-0.133, 6.326, 16.632], [8.856, 1.556, 14.891], [5.645, 6.504, 11.687], [4.851, 3.631, 22.998], [5.719, 7.661, 17.144], [7.032, 9.38, 10.979], [7.038, 6.753, 16.624], [3.484, 3.176, 18.662], [5.944, 10.594, 19.392], [3.81, 4.031, 14.686], [4.8, 1.884, 20.92], [8.387, 8.351, 18.577], [1.923, 2.444, 18.551], [1.496, 2.01, 16.996], [8.027, 2.329, 16.119], [4.868, 5.2, 14.136], [9.892, 5.406, 20.942], [4.399, 3.49, 16.167], [0.243, 10.087, 18.919], [3.715, 2.525, 13.59], [1.237, 6.825, 17.571], [1.946, 8.26, 16.993]]}, "run_times": ["melt and quench of 2 cells with the learned potential PET-MAD, 64 runs (175 atoms): 2,248 to 10,662 s each on 4 vCPUs (AMD EPYC, Intel Xeon).", "r²SCAN relaxation, 127 runs (175 atoms): 218 to 2,602 s each on 16 vCPUs (AMD EPYC, Intel Xeon).", "HSE06 single point, 2 runs (175 atoms): 895 to 1,028 s each on 16 vCPUs (AMD EPYC)."]}